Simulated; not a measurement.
{"formula": "Ca5V3O12Cl", "space_group": "P6_3/m", "property": "effective masses", "method": {"name": "r²SCAN without spin–orbit coupling or phonons, as the bare bands' conductivity masses, averaged over each edge's carriers at 300 K", "program": "The DFT code and BoltzTraP2 26.3.1"}, "notes": ["A carrier's mass is the harmonic mean over directions.", "The distance to the next band is the least at one k-point, among the states within 0.1 eV of the edge.", "Coordinates of k are in the reciprocal axes of the conventional cell.", "The remaining notes are on the crystal's structure and ground state.", "In our tests on thirteen oxides of pentavalent V, the gap in r²SCAN was from 13% narrower than the measured one to 30% wider, and more often wider."], "caution": "Some of these results are doubtful; see the notes after them.", "structure": {"cell": {"a": 10.186, "c": 6.669}, "sites": [["Ca", "4f", "1/3", "2/3", 0.0043], ["Ca", "6h", 0.2689, 0.0354, 0.25], ["V", "6h", 0.416, 0.3847, 0.25], ["O", "6h", 0.1551, 0.6392, 0.25], ["O", "6h", 0.5314, 0.1432, 0.25], ["O", "12i", 0.0856, 0.3513, 0.5484], ["Cl", "2b", 0, 0, 0]], "relaxed_in": "r²SCAN", "starting_structure": "a calculated one from the Materials Project"}, "values": {"electron_mass_mₑ": 13, "electron_masses_by_direction_mₑ": {"in the ab plane": 18, "along c": 8.2}, "electron_density_of_states_mass_mₑ": 12, "effective_density_of_conduction_states_at_300_K_per_cm3": 1.1e+21, "conduction_bottom_at": "near k = (0, 0, 0.31)", "distance_to_the_next_conduction_band_eV": 0.0, "hole_mass_mₑ": 6.1, "hole_masses_by_direction_mₑ": {"in the ab plane": 6.7, "along c": 5.3}, "hole_density_of_states_mass_mₑ": 8.6, "effective_density_of_valence_states_at_300_K_per_cm3": 6.4e+20, "valence_top_at": "M", "distance_to_the_next_valence_band_eV": 0.0}, "ground_state": {"method": "r²SCAN", "program": "dft", "energy_above_hull_meV_per_atom": 0, "magnetic_order": "none"}, "notes_on_the_results": {"notes": ["The interpolation failed our checks on a uniform k-mesh of 96 points, so these masses are from one of 324, with any finer points near the band edges."], "on_the_method": {"known_error": "We have no test on bands as narrow as its electrons' and holes', whose masses depend strongly on the functional, and whose real carriers often hop as small polarons."}}, "run_times": {"this_property": ["r²SCAN single point with band energies, 12 runs (42 atoms, 36 k-points): from 14 s (bands at 16 k-points) to 97 s (bands at 320 k-points) on 16 vCPUs (AMD EPYC), summing to 12 min.", "r²SCAN single point with band energies (42 atoms, 36 k-points, bands at 1 k-point): 26 s on 4 vCPUs (AMD EPYC).", "BoltzTraP2, band interpolation and Boltzmann transport, 2 runs (42 atoms, 25 bands): 6 s (213 irreducible k-points) and 57 s (868 irreducible k-points) on 4 vCPUs (AMD EPYC).", "Together these used 3.3 vCPU-hours."]}}